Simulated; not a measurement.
{"series": "The ions of TiCl₃₋ₙ(OiPr)ₙ, in the gas", "what_changes": "the number of Cl ligands that OiPr replaces, n", "about": "These values are gathered from the members' own records, and the series may have further members that aren't given here. A pair of members is compared in the methods that have both. The methods disagree on it if two put it in opposite orders, each by more than any stated margin, and it's otherwise too close to tell if one is within that margin. Signs are counted likewise. A percentage is null where the mean size is within the margin. Agreement between methods doesn't show that they're right.", "quantities": [{"quantity": "the vertical ionisation energy, in eV", "methods_and_checks": ["Single points in PySCF, in a triple-zeta basis with diffuse functions (quadruple zeta for CCSD(T)), on ωB97X-D3(BJ) structures, with a shared spin–orbit shift and, unless the value is vertical, zero-point energy. A member may never have been made. The check that follows covers only the members that are marked as within it. On 24 measured vertical ionisation energies of transition metals' compounds (d⁰ and d¹⁰ halides and oxides, metallocenes and two carbonyls), ωB97M-V is off by a mean of 0.22 eV (2.3%), which passes the limit of 5% that was set beforehand, as do its trends."], "members": [{"member": "TiCl3", "note": "It's within the check. CCSD(T) is unsure, since its triples move it by 0.82 eV for this value.", "ωB97M-V": 9.45, "PBE0-D3(BJ)": 9.24, "r²SCAN-D4": 8.87, "B2GP-PLYP-D3(BJ)": 8.96, "CCSD(T)": 9.1}, {"member": "Ti(OiPr)3", "ωB97M-V": 6.81, "PBE0-D3(BJ)": 6.62, "r²SCAN-D4": 6.34, "B2GP-PLYP-D3(BJ)": 6.36}], "agreement": {"margin": 0.05, "all methods": {"on_each_member's_sign": {"agree": 2, "disagree": 0}, "on_each_pair's_order": {"agree": 1, "disagree": 0}}, "PBE0-D3(BJ) against ωB97M-V": {"on_each_member's_sign": {"agree": 2, "disagree": 0}, "on_each_pair's_order": {"agree": 1, "disagree": 0}, "mean_difference": -0.2, "mean_absolute_difference_as_percent_of_the_mean_size": 2.5, "mean_absolute_difference_in_changes_between_members_as_percent_of_their_mean_size": 0.8}, "r²SCAN-D4 against ωB97M-V": {"on_each_member's_sign": {"agree": 2, "disagree": 0}, "on_each_pair's_order": {"agree": 1, "disagree": 0}, "mean_difference": -0.525, "mean_absolute_difference_as_percent_of_the_mean_size": 6.5, "mean_absolute_difference_in_changes_between_members_as_percent_of_their_mean_size": 4.2}, "B2GP-PLYP-D3(BJ) against ωB97M-V": {"on_each_member's_sign": {"agree": 2, "disagree": 0}, "on_each_pair's_order": {"agree": 1, "disagree": 0}, "mean_difference": -0.47, "mean_absolute_difference_as_percent_of_the_mean_size": 5.8, "mean_absolute_difference_in_changes_between_members_as_percent_of_their_mean_size": 1.5}}}, {"quantity": "the adiabatic ionisation energy, in eV", "methods_and_checks": ["Single points in PySCF, in a triple-zeta basis with diffuse functions (quadruple zeta for CCSD(T)), on ωB97X-D3(BJ) structures, with a shared spin–orbit shift and, unless the value is vertical, zero-point energy. A member may never have been made. Each ion has the lowest form that any start reached. Other isomers weren't searched for, and may lie lower. The check that follows covers only the members that are marked as within it. On 23 measured adiabatic ionisation energies of transition metals' compounds (small oxides, carbonyls, Cp compounds and three monofluorides), ωB97M-V is off by a mean of 0.22 eV (2.9%), which passes the limit of 5% that was set beforehand, as do its trends."], "members": [{"member": "TiCl3", "note": "CCSD(T) is unsure, since its triples move it by 0.73 eV for this value.", "ωB97M-V": 9.18, "PBE0-D3(BJ)": 8.98, "r²SCAN-D4": 8.67, "B2GP-PLYP-D3(BJ)": 8.76, "CCSD(T)": 8.86}, {"member": "Ti(OiPr)3", "ωB97M-V": 6.45, "PBE0-D3(BJ)": 6.29, "r²SCAN-D4": 6.06, "B2GP-PLYP-D3(BJ)": 6.08}], "agreement": {"margin": 0.05, "all methods": {"on_each_member's_sign": {"agree": 2, "disagree": 0}, "on_each_pair's_order": {"agree": 1, "disagree": 0}}, "PBE0-D3(BJ) against ωB97M-V": {"on_each_member's_sign": {"agree": 2, "disagree": 0}, "on_each_pair's_order": {"agree": 1, "disagree": 0}, "mean_difference": -0.18, "mean_absolute_difference_as_percent_of_the_mean_size": 2.3, "mean_absolute_difference_in_changes_between_members_as_percent_of_their_mean_size": 1.5}, "r²SCAN-D4 against ωB97M-V": {"on_each_member's_sign": {"agree": 2, "disagree": 0}, "on_each_pair's_order": {"agree": 1, "disagree": 0}, "mean_difference": -0.45, "mean_absolute_difference_as_percent_of_the_mean_size": 5.8, "mean_absolute_difference_in_changes_between_members_as_percent_of_their_mean_size": 4.4}, "B2GP-PLYP-D3(BJ) against ωB97M-V": {"on_each_member's_sign": {"agree": 2, "disagree": 0}, "on_each_pair's_order": {"agree": 1, "disagree": 0}, "mean_difference": -0.395, "mean_absolute_difference_as_percent_of_the_mean_size": 5.1, "mean_absolute_difference_in_changes_between_members_as_percent_of_their_mean_size": 1.8}}}, {"quantity": "the adiabatic electron affinity, in eV", "methods_and_checks": ["Single points in PySCF, in a triple-zeta basis with diffuse functions (quadruple zeta for CCSD(T)), on ωB97X-D3(BJ) structures, with a shared spin–orbit shift and, unless the value is vertical, zero-point energy. A member may never have been made. Each ion has the lowest form that any start reached. Other isomers weren't searched for, and may lie lower. The check that follows covers only the members that are marked as within it. On 36 measured adiabatic electron affinities of transition metals' compounds (mostly oxides and carbonyls, with only two halides), ωB97M-V is off by a mean of 0.20 eV (9.8%), which passes the limit of 12% that was set beforehand, as do its trends."], "members": [{"member": "TiCl3", "ωB97M-V": 2.18, "PBE0-D3(BJ)": 2.04, "r²SCAN-D4": 1.84, "B2GP-PLYP-D3(BJ)": 2.0, "CCSD(T)": 1.96}, {"member": "Ti(OiPr)3", "ωB97M-V": 0.16, "PBE0-D3(BJ)": -0.04, "r²SCAN-D4": 0.01, "B2GP-PLYP-D3(BJ)": 0.01}], "agreement": {"margin": 0.05, "all methods": {"on_each_member's_sign": {"agree": 1, "disagree": 0, "too_close_to_tell": 1}, "on_each_pair's_order": {"agree": 1, "disagree": 0}}, "PBE0-D3(BJ) against ωB97M-V": {"on_each_member's_sign": {"agree": 1, "disagree": 0, "too_close_to_tell": 1}, "on_each_pair's_order": {"agree": 1, "disagree": 0}, "mean_difference": -0.17, "mean_absolute_difference_as_percent_of_the_mean_size": 14.5, "mean_absolute_difference_in_changes_between_members_as_percent_of_their_mean_size": 3.0}, "r²SCAN-D4 against ωB97M-V": {"on_each_member's_sign": {"agree": 1, "disagree": 0, "too_close_to_tell": 1}, "on_each_pair's_order": {"agree": 1, "disagree": 0}, "mean_difference": -0.245, "mean_absolute_difference_as_percent_of_the_mean_size": 20.9, "mean_absolute_difference_in_changes_between_members_as_percent_of_their_mean_size": 9.4}, "B2GP-PLYP-D3(BJ) against ωB97M-V": {"on_each_member's_sign": {"agree": 1, "disagree": 0, "too_close_to_tell": 1}, "on_each_pair's_order": {"agree": 1, "disagree": 0}, "mean_difference": -0.165, "mean_absolute_difference_as_percent_of_the_mean_size": 14.1, "mean_absolute_difference_in_changes_between_members_as_percent_of_their_mean_size": 1.5}}}, {"quantity": "the peak of the total cross section for ionisation by electrons, in Å²", "methods_and_checks": ["The binary-encounter-Bethe (BEB) model, on PySCF's Hartree–Fock orbitals with its threshold moved to DFT's ionisation energy, or on G₀W₀'s levels from ωB97X-D3(BJ). Both have core potentials beyond Ne. On 1 measured peak cross section of a transition metal's compound, BEB on Hartree–Fock's levels is off by 0.30 Å² (2.0%), but that is too few to judge."], "members": [{"member": "TiCl3", "BEB on Hartree–Fock's levels": 12.0, "BEB on G₀W₀'s levels": 13.5}, {"member": "Ti(OiPr)3", "BEB on Hartree–Fock's levels": 31.1, "BEB on G₀W₀'s levels": 36.1}], "agreement": {"BEB on G₀W₀'s levels against BEB on Hartree–Fock's levels": {"on_each_member's_sign": {"agree": 2, "disagree": 0}, "on_each_pair's_order": {"agree": 1, "disagree": 0}, "mean_difference": 3.25, "mean_absolute_difference_as_percent_of_the_mean_size": 15.1, "mean_absolute_difference_in_changes_between_members_as_percent_of_their_mean_size": 18.3}}}, {"quantity": "the mean static electronic polarisability, in Å³", "methods_and_checks": ["ωB97M-V without its VV10 term, in PySCF, with all electrons in x2c-TZVPPall and diffuse functions. The polarisability is the electronic part alone, from the dipole in small static fields. The check that follows covers only the members that are marked as within it. On 16 measured polarisabilities (of hydrides, halides, three metallocenes and OsO4), ωB97M-V is off by a mean of 0.31 Å³ (3.6%), which passes the limit of 6% that was set beforehand, as do its trends."], "members": [{"member": "TiCl3", "ωB97M-V": 11.4}, {"member": "Ti(OiPr)3", "ωB97M-V": 24.8}]}]}